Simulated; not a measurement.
{"series": "Permittivity and gap: a (hkl) superlattice of rutile TiO₂ and GeO₂, with 2 and 1 planes of cations in turn, stress-free", "what_changes": "the layers' plane", "about": "These values are gathered from the members' own records, and the series may have further members that aren't given here. A pair of members is compared in the methods that have both. The methods disagree on it if two put it in opposite orders, each by more than any stated margin, and it's otherwise too close to tell if one is within that margin. Signs are counted likewise. A percentage is null where the mean size is within the margin. Agreement between methods doesn't show that they're right.", "quantities": [{"quantity": "1000 over the static permittivity normal to the layers", "methods_and_checks": ["DFT in VASP at 0 K, in small ordered cells, from structures that the learned potential PET-MAD proposed. Each functional has its own relaxations. A ferroelectric cell's permittivity is that of one frozen domain. So a dopant or strain that makes it more polar can lower it here, and yet raise it at room temperature, by bringing the Curie point nearer. No such permittivity has a check against measurements. Of the checks against measurements that bear on such cells, r²SCAN+rVV10 passed 1 and missed 2, as the members' records say. None was of a superlattice. Undoped rutile TiO₂ is much too soft here. Its permittivity in r²SCAN+rVV10 is about 270 along a and 440 along c, against a measured 90 and 167 at room temperature, and 115 and 251 at 4 K (Samara and Peercy). So it probably turns polar too readily with strain or dopants. In PBEsol even the stress-free crystal distorts, by its vibration at (½, ½, ¼), which the real one doesn't."], "members": [{"member": "(001)", "note": "Its own record lists a doubt.", "r²SCAN+rVV10": 18.5, "PBEsol": 18.4, "LDA": 18.2}, {"member": "(100)", "r²SCAN+rVV10": 27.6, "PBEsol": 25.0, "LDA": 28.5}, {"member": "(101)", "r²SCAN+rVV10": 28.2, "PBEsol": 26.6, "LDA": 28.8}, {"member": "(110)", "r²SCAN+rVV10": 26.4, "PBEsol": 23.2, "LDA": 27.0}], "agreement": {"margin": 0.4, "all methods": {"on_each_member's_sign": {"agree": 4, "disagree": 0}, "on_each_pair's_order": {"agree": 5, "disagree": 0, "too_close_to_tell": 1}}, "PBEsol against r²SCAN+rVV10": {"on_each_member's_sign": {"agree": 4, "disagree": 0}, "on_each_pair's_order": {"agree": 6, "disagree": 0}, "mean_difference": -1.88, "mean_absolute_difference_as_percent_of_the_mean_size": 7.4, "mean_absolute_difference_in_changes_between_members_as_percent_of_their_mean_size": 34.0}, "LDA against r²SCAN+rVV10": {"on_each_member's_sign": {"agree": 4, "disagree": 0}, "on_each_pair's_order": {"agree": 5, "disagree": 0, "too_close_to_tell": 1}, "mean_difference": 0.45, "mean_absolute_difference_as_percent_of_the_mean_size": 2.4, "mean_absolute_difference_in_changes_between_members_as_percent_of_their_mean_size": 11.9}}}, {"quantity": "1000 over the mean static permittivity", "methods_and_checks": ["DFT in VASP at 0 K, in small ordered cells, from structures that the learned potential PET-MAD proposed. Each functional has its own relaxations. A ferroelectric cell's permittivity is that of one frozen domain. So a dopant or strain that makes it more polar can lower it here, and yet raise it at room temperature, by bringing the Curie point nearer. No such permittivity has a check against measurements. Of the checks against measurements that bear on such cells, r²SCAN+rVV10 passed 1 and missed 2, as the members' records say. None was of a superlattice. Undoped rutile TiO₂ is much too soft here. Its permittivity in r²SCAN+rVV10 is about 270 along a and 440 along c, against a measured 90 and 167 at room temperature, and 115 and 251 at 4 K (Samara and Peercy). So it probably turns polar too readily with strain or dopants. In PBEsol even the stress-free crystal distorts, by its vibration at (½, ½, ¼), which the real one doesn't."], "members": [{"member": "(001)", "note": "Its own record lists a doubt.", "r²SCAN+rVV10": 16.1, "PBEsol": 16.6, "LDA": 15.9}, {"member": "(100)", "r²SCAN+rVV10": 14.7, "PBEsol": 10.8, "LDA": 15.3}, {"member": "(101)", "r²SCAN+rVV10": 24.8, "PBEsol": 25.1, "LDA": 25.7}, {"member": "(110)", "r²SCAN+rVV10": 10.5, "PBEsol": 4.7, "LDA": 10.9}], "agreement": {"margin": 0.4, "all methods": {"on_each_member's_sign": {"agree": 4, "disagree": 0}, "on_each_pair's_order": {"agree": 6, "disagree": 0}}, "PBEsol against r²SCAN+rVV10": {"on_each_member's_sign": {"agree": 4, "disagree": 0}, "on_each_pair's_order": {"agree": 6, "disagree": 0}, "mean_difference": -2.22, "mean_absolute_difference_as_percent_of_the_mean_size": 15.9, "mean_absolute_difference_in_changes_between_members_as_percent_of_their_mean_size": 52.1}, "LDA against r²SCAN+rVV10": {"on_each_member's_sign": {"agree": 4, "disagree": 0}, "on_each_pair's_order": {"agree": 6, "disagree": 0}, "mean_difference": 0.425, "mean_absolute_difference_as_percent_of_the_mean_size": 3.2, "mean_absolute_difference_in_changes_between_members_as_percent_of_their_mean_size": 7.9}}}, {"quantity": "the permittivity between fields of ±1 MV/cm normal to the layers", "methods_and_checks": ["DFT in VASP at 0 K, in small ordered cells, from structures that the learned potential PET-MAD proposed. Each functional has its own relaxations. Of the checks against measurements that bear on such cells, r²SCAN+rVV10 passed none and missed 1, as the members' records say. None was of a superlattice."], "members": [{"member": "(001)", "note": "Its own record lists a doubt.", "r²SCAN+rVV10": 54.3, "PBEsol": 54.0, "LDA": 54.7}, {"member": "(100)", "r²SCAN+rVV10": 36.0, "PBEsol": 39.7, "LDA": 34.9}, {"member": "(101)", "r²SCAN+rVV10": 35.2, "PBEsol": 37.5, "LDA": 34.8}, {"member": "(110)", "r²SCAN+rVV10": 37.7, "PBEsol": 42.8, "LDA": 37.0}], "agreement": {"margin": 1.6, "all methods": {"on_each_member's_sign": {"agree": 4, "disagree": 0}, "on_each_pair's_order": {"agree": 5, "disagree": 0, "too_close_to_tell": 1}}, "PBEsol against r²SCAN+rVV10": {"on_each_member's_sign": {"agree": 4, "disagree": 0}, "on_each_pair's_order": {"agree": 5, "disagree": 0, "too_close_to_tell": 1}, "mean_difference": 2.7, "mean_absolute_difference_as_percent_of_the_mean_size": 7.0, "mean_absolute_difference_in_changes_between_members_as_percent_of_their_mean_size": 29.8}, "LDA against r²SCAN+rVV10": {"on_each_member's_sign": {"agree": 4, "disagree": 0}, "on_each_pair's_order": {"agree": 5, "disagree": 0, "too_close_to_tell": 1}, "mean_difference": -0.45, "mean_absolute_difference_as_percent_of_the_mean_size": 1.6, "mean_absolute_difference_in_changes_between_members_as_percent_of_their_mean_size": 8.1}}}, {"quantity": "the gap, in eV", "methods_and_checks": ["DFT in VASP at 0 K, in small ordered cells, from structures that the learned potential PET-MAD proposed. Each functional has its own relaxations, but for the hybrids and any G₀W₀, which are on the r²SCAN+rVV10 structures. Of the checks against measurements that bear on such cells, HSE06 passed 1 and missed none, as the members' records say. None was of a superlattice."], "members": [{"member": "(001)", "note": "Its own record lists a doubt.", "r²SCAN+rVV10": 1.75, "PBEsol": 1.36, "LDA": 1.24, "HSE06": 3.0, "dielectric-dependent hybrid": 2.77}, {"member": "(100)", "r²SCAN+rVV10": 2.06, "PBEsol": 1.65, "LDA": 1.64, "HSE06": 3.28, "dielectric-dependent hybrid": 3.11}, {"member": "(101)", "r²SCAN+rVV10": 2.38, "PBEsol": 1.97, "LDA": 1.92, "HSE06": 3.65, "dielectric-dependent hybrid": 3.49}, {"member": "(110)", "r²SCAN+rVV10": 2.08, "PBEsol": 1.65, "LDA": 1.67, "HSE06": 3.32, "dielectric-dependent hybrid": 3.09}], "agreement": {"margin": 0.02, "all methods": {"on_each_member's_sign": {"agree": 4, "disagree": 0}, "on_each_pair's_order": {"agree": 5, "disagree": 0, "too_close_to_tell": 1}}, "PBEsol against r²SCAN+rVV10": {"on_each_member's_sign": {"agree": 4, "disagree": 0}, "on_each_pair's_order": {"agree": 5, "disagree": 0, "too_close_to_tell": 1}, "mean_difference": -0.41, "mean_absolute_difference_as_percent_of_the_mean_size": 19.8, "mean_absolute_difference_in_changes_between_members_as_percent_of_their_mean_size": 6.3}, "LDA against r²SCAN+rVV10": {"on_each_member's_sign": {"agree": 4, "disagree": 0}, "on_each_pair's_order": {"agree": 5, "disagree": 0, "too_close_to_tell": 1}, "mean_difference": -0.45, "mean_absolute_difference_as_percent_of_the_mean_size": 21.8, "mean_absolute_difference_in_changes_between_members_as_percent_of_their_mean_size": 17.8}, "HSE06 against r²SCAN+rVV10": {"on_each_member's_sign": {"agree": 4, "disagree": 0}, "on_each_pair's_order": {"agree": 5, "disagree": 0, "too_close_to_tell": 1}, "mean_difference": 1.24, "mean_absolute_difference_as_percent_of_the_mean_size": 60.2, "mean_absolute_difference_in_changes_between_members_as_percent_of_their_mean_size": 8.4}, "dielectric-dependent hybrid against r²SCAN+rVV10": {"on_each_member's_sign": {"agree": 4, "disagree": 0}, "on_each_pair's_order": {"agree": 5, "disagree": 0, "too_close_to_tell": 1}, "mean_difference": 1.05, "mean_absolute_difference_as_percent_of_the_mean_size": 50.7, "mean_absolute_difference_in_changes_between_members_as_percent_of_their_mean_size": 17.3}}}]}